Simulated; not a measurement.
{"formula": "Fr2TaPo3O12", "space_group": "R-3m", "property": "electric field gradients and quadrupole couplings", "method": {"name": "r²SCAN", "program": "dft", "known_error": "In our tests on 74 crystals, 83 quadrupole couplings of various elements lay typically 10% from the measured ones, and within 25% four times in five, though small ones can be far off."}, "notes": ["The gradients are for atoms at rest. Vzz is the tensor's principal value of largest size. A coupling is the size of eQVzz/h, for the isotope's tabulated quadrupole moment Q (Stone, IAEA, INDC(NDS)-0833, 2021). A site's number counts its element's sites in the structure's order.", "Spin–orbit coupling is left out, which can move the gradients at and beside Ta and Po. In our tests it moved some heavy elements' by next to nothing, and Bi's in Bi₂Se₃ by over half.", "We haven't compared a gradient at Fr and Po with measurement, so the known error doesn't cover it.", "The remaining notes are on the crystal's structure and ground state.", "Nearly all the compounds of Fr and Po from which the hull is built are copies of like elements' compounds, so a missing competing phase is likelier than usual."], "caution": "Some of these results are doubtful; see the notes after them.", "structure": {"cell": {"a": 7.667, "c": 18.453}, "sites": [["Fr", "6c", 0, 0, 0.3706], ["Ta", "3a", 0, 0, 0], ["Po", "9d", 0.5, 0, 0.5], ["O", "18h", 0.1235, 0.8765, 0.9401], ["O", "18h", 0.1306, 0.8694, 0.1937]], "relaxed_in": "r²SCAN", "starting_structure": "a guess, made by putting other elements into another crystal's structure, with its cell estimated from like compounds, by learned potentials and a fit to DFT's volumes"}, "values": {"sites": {"Fr": {"Vzz_1e21_V_per_m2": -0.88, "asymmetry": 0.0}, "Ta": {"Vzz_1e21_V_per_m2": -5.43, "asymmetry": 0.0, "isotope": "181Ta", "quadrupole_coupling_size_MHz": 416, "highest_NQR_line_MHz": 89.2}, "Po": {"Vzz_1e21_V_per_m2": -13.3, "asymmetry": 0.5}, "O1": {"Vzz_1e21_V_per_m2": 11.6, "asymmetry": 0.09, "Vzz_axis": "towards a neighbouring Po", "isotope": "17O", "quadrupole_coupling_size_MHz": 7.18, "highest_NQR_line_MHz": 2.15}, "O2": {"Vzz_1e21_V_per_m2": 15.1, "asymmetry": 0.5, "Vzz_axis": "at right angles to c", "isotope": "17O", "quadrupole_coupling_size_MHz": 9.34, "highest_NQR_line_MHz": 2.68}}}, "ground_state": {"method": "r²SCAN", "program": "dft", "energy_above_hull_meV_per_atom": 37, "magnetic_order": "none"}, "notes_on_the_results": {"notes": ["By Löwdin's projections, O1's p orbital along the axis of Vzz holds 1.46 electrons, and the two across it 1.77 each on average; O2's p orbital along the axis of Vzz holds 1.40 electrons, and the two across it 1.82 each on average. These counts move charge from anions to cations, so they compare only between sites with like neighbours, and to about 0.03 electron. In our tests such counts followed large changes of a gradient, but not always those of about 10%.", "At Fr, Ta and Po, a coarser mesh of k-points may change the gradient by up to a quarter, or by 0.04 × 10²¹ V/m² where it is small."]}, "run_times": {"this_property": ["r²SCAN single point with electric field gradients, 2 runs (18 atoms): 19 s (7×7×7 k-mesh) and 22 s (676 k-points) on 16 vCPUs (Intel Xeon).", "r²SCAN single point (18 atoms, 7×7×7 k-mesh): 28 s on 16 vCPUs (Intel Xeon).", "Together these used 18 vCPU-minutes."]}}